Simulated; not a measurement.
{"formula": "Bi3GaSe6", "space_group": "Cmc2_1", "property": "Bader charges", "method": {"name": "r²SCAN+rVV10, with Bader's analysis of the density", "program": "our DFT code", "known_error": "In our tests on over 100 crystals, our DFT code's and VASP's mean charges of an element differed by 0.01 e in the median, and by about 0.3 e at most, in perchlorates, where our DFT code's match a calculation with all the electrons."}, "notes": ["A Bader charge is not an oxidation state: in a salt it's usually smaller, and in an alloy it also counts how the atoms share the space.", "Our own script averages the atoms' charges, and gives any maximum of the density on a bond between two like atoms of a non-metal or metalloid to those atoms.", "The values leave out spin–orbit coupling.", "The remaining notes are on the crystal's structure and ground state.", "Without spin–orbit coupling, the gap in r²SCAN+rVV10 of a compound of Pb, Bi or Po can be far wider than the real one, as it is in PbTe and Bi₂Te₃.", "With spin–orbit coupling a gap in r²SCAN+rVV10 is usually too narrow, so it needn't be nearer the real one than the gap without."], "caution": "The crystal's structure or ground state is in some doubt; see the notes after the results.", "values": {"mean_charges_e": {"Bi": 1.21, "Ga": 1.07, "Se": -0.78}, "mean_basin_volumes_Å3": {"Bi": 24.0, "Ga": 15.1, "Se": 31.7}}, "structure": {"cell": {"a": 11.461, "b": 14.16, "c": 6.835}, "sites": [["Bi", "4a", 0, 0.0991, 0], ["Bi", "8b", 0.1847, 0.3983, 0.0985], ["Ga", "4a", 0, 0.3018, 0.6355], ["Se", "4a", 0, 0.279, 0.2915], ["Se", "4a", 0, 0.457, 0.7812], ["Se", "8b", 0.1624, 0.0324, 0.3011], ["Se", "8b", 0.1654, 0.2338, 0.8074]], "relaxed_in": "r²SCAN+rVV10", "starting_structure": "a calculated one from the Alexandria database"}, "ground_state": {"method": "r²SCAN+rVV10", "program": "our DFT code", "energy_above_hull_meV_per_atom": 62, "magnetic_order": "none"}, "notes_on_the_results": {"notes": ["The remaining notes are on the crystal's structure and ground state.", "The ground state's band edges weren't searched for again with spin–orbit coupling, so its gap with that may be too wide."]}, "run_times": {"this_property": ["Our DFT code, r²SCAN+rVV10 single point with Bader charges (20 atoms, 80 k-points): 33 s on 16 vCPUs (AMD EPYC)."]}}